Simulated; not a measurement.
{"formula": "Ca2BiSbO6", "space_group": "R3", "property": "elastic stiffness", "method": {"name": "r²SCAN, from the stresses under strains of about 1% with the atoms relaxed, at 0 K", "program": "dft", "known_error": "In our tests of r²SCAN on semiconductors and insulators without moments, the bulk modulus was typically 6% from the measured one (167 crystals), and the shear modulus 4%, mostly too high (57)."}, "notes": ["The constants are the independent ones, in Voigt's notation, with x along a and y in the plane of a and b.", "The first three moduli are a polycrystal's, as Hill's means of Reuss's and Voigt's bounds, and they give the sound speeds and the Debye temperature. The hydrostatic bulk modulus is a single crystal's, in the limit of zero pressure. The minimum conductivity is Cahill's estimate of what vibrations alone would carry in the same solid fully disordered, at high temperature, and isn't the crystal's.", "An elastically stable crystal can still have unstable vibrations.", "The values leave out spin–orbit coupling.", "The remaining notes are on the crystal's structure and ground state.", "With spin–orbit coupling a gap in r²SCAN is usually too narrow, so it needn't be nearer the real one than the gap without."], "structure": {"cell": {"a": 5.733, "c": 14.983}, "sites": [["Ca", "3a", 0, 0, 0], ["Ca", "3a", 0, 0, 0.4904], ["Bi", "3a", 0, 0, 0.2196], ["Sb", "3a", 0, 0, 0.7064], ["O", "9b", 0.0155, 0.3912, 0.4386], ["O", "9b", 0.0721, 0.6899, 0.2853]], "relaxed_in": "r²SCAN", "starting_structure": "a calculated one from the Alexandria database"}, "values": {"bulk_modulus_GPa": 122, "shear_modulus_GPa": 52.9, "young_modulus_GPa": 139, "poisson_ratio": 0.31, "elastically_stable": true, "elastic_constants_GPa": {"C11": 226, "C12": 111, "C13": 87.0, "C33": 133, "C44": 58.6, "C14": 1.2, "C15": -12.1}, "density_g_per_cm3": 5.92, "hydrostatic_bulk_modulus_GPa": 116, "bulk_modulus_bounds_GPa": [116, 128], "shear_modulus_bounds_GPa": [50.9, 54.8], "universal_anisotropy_index": 0.49, "bulk_over_shear_modulus": 2.31, "young_moduli_along_x_y_z_GPa": [147, 147, 88.1], "linear_compressibilities_along_x_y_z_per_TPa": [1.55, 1.55, 5.49], "longitudinal_sound_speed_km_per_s": 5.71, "transverse_sound_speed_km_per_s": 2.99, "mean_sound_speed_km_per_s": 3.34, "debye_temperature_K": 411, "minimum_lattice_thermal_conductivity_W_per_m_K": 1.1}, "ground_state": {"method": "r²SCAN", "program": "dft", "energy_above_hull_meV_per_atom": 43, "magnetic_order": "none"}, "notes_on_the_results": {"notes": ["The remaining notes are on the crystal's structure and ground state.", "Without spin–orbit coupling, a wide gap in r²SCAN of an oxide of Bi is typically within about 10% of the measured edge of absorption."]}, "run_times": {"this_property": ["r²SCAN relaxation in a fixed cell for the elastic constants, 4 runs (10 atoms, 5×5×5 k-mesh, 5 steps): 16 to 19 s each on 16 vCPUs (AMD EPYC), summing to 67 s.", "r²SCAN relaxation in a fixed cell for the elastic constants (10 atoms, 5×5×5 k-mesh, 3 steps): 15 s on 4 vCPUs (AMD EPYC).", "Together these used 19 vCPU-minutes."]}}